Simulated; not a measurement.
{"formula": "Bi2CuRuO6", "space_group": "P2_1/c", "property": "relaxed structure and formation energy", "method": {"name": "r²SCAN", "program": "dft", "known_error": "On oxides and halides in our tests, it missed measured formation enthalpies by 0.07 eV per atom and volumes by 1% on average. Its competing phases and elements may have used any of our builds. Put on one zero, their energies agreed within 0.13 meV per atom in nine of ten, but about one magnetic run in fifty ended in another state."}, "notes": ["The values with spin–orbit coupling rest on a further run, with no atom moved and the spins started along c. All the others leave it out. In our tests on four compounds of Pb, formation energies lay 0.12 eV per atom below measured enthalpies on average without the coupling, and 0.03 below with it.", "The hull is built from a list of measured and predicted phases of these elements, in the same method. Most of those were relaxed by a learned potential and then loosely by DFT, which in a few left the potential's cell as it was.", "In our tests the cohesive energies of 22 transition metals missed by 0.4 eV per atom on average, and a compound carries its elements' errors in proportion.", "Without spin–orbit coupling, which lowers free atoms of Tl, Pb, Bi and Po, the cohesive energy is too high.", "A label such as O1 counts that element's sites, in the structure's order.", "Our list of phases has no other structure of this formula, so none was compared.", "r²SCAN binds monovalent Cu in oxides too weakly against divalent Cu and the metal, by about 0.1 eV for each Cu atom in our test against measurement. So it makes Cu₂O unstable against CuO and Cu, though the real one is stable.", "The magnetic orders were compared without spin–orbit coupling, which is strong on Ru, and can change which is lowest.", "r²SCAN can choose the wrong magnetic order, or give one to a crystal that really has none."], "caution": "Some of these results are doubtful; see the notes after them.", "values": {"formation_energy_eV_per_atom": -1.091, "energy_above_hull_meV_per_atom": 81, "cohesive_energy_eV_per_atom": 4.27, "band_gap_eV": 0.08, "gap_is_direct": false, "least_direct_gap_eV": 0.2, "density_g_per_cm3": 9.06, "volume_Å3_per_atom": 12.43, "magnetic_order": "antiferromagnetic", "kind_of_order_is_decided_in_this_method": true, "net_moment_μB_per_formula_unit": 0.0, "formation_energy_with_spin_orbit_eV_per_atom": -0.997, "band_gap_with_spin_orbit_eV": 0.0, "dimensions_of_bonding": 3, "is_polar": false, "nearest_neighbours_Å": {"Ru–O": 1.94, "Cu–O": 1.95, "Bi–O": 2.27}, "neighbours": {"Bi": "8 O at 2.27 to 2.97 Å [1 more O at 3.38 Å]", "Cu": "6 O (2 at 1.95, 2 at 2.25 and 2 at 2.32 Å, the nearest two 180° apart) [CuO₆ octahedron, uneven bonds, angles 80 to 100°]", "Ru": "6 O (2 at 1.94, 2 at 2.03 and 2 at 2.04 Å) [RuO₆ octahedron, angles 84 to 96°]", "O1": "1 Ru at 2.04 Å, 1 Cu at 2.25 Å and 3 Bi (1 at 2.30, 1 at 2.33 and 1 at 2.97 Å)", "O2": "1 Ru at 1.94 Å, 1 Cu at 2.32 Å and 3 Bi (1 at 2.52, 1 at 2.53 and 1 at 2.77 Å)", "O3": "1 Cu at 1.95 Å, 1 Ru at 2.03 Å (Cu–O–Ru 142°) and 2 Bi at 2.27 and 2.44 Å"}, "shortest_distances_of_other_pairs_Å": {"Bi–Cu": 3.15, "Bi–Ru": 3.25, "Bi–Bi": 3.67, "Cu–Ru": 3.76}, "lowest_mixture_of_other_formulas": [{"formula": "Bi2CuO4", "space_group": "P4/ncc", "share_of_atoms": 0.7, "formation_energy_eV_per_atom": -1.162, "structure_is_from": "the Materials Project"}, {"formula": "RuO2", "space_group": "P4_2/mnm", "share_of_atoms": 0.3, "formation_energy_eV_per_atom": -1.193, "structure_is_from": "the Materials Project"}], "energy_above_that_mixture_meV_per_atom": 81}, "structure": {"cell": {"a": 5.488, "b": 6.019, "c": 9.404, "beta": 126.84}, "sites": [["Bi", "4e", 0.2319, 0.0692, 0.7371], ["Cu", "2a", 0, 0, 0], ["Ru", "2d", 0.5, 0, 0.5], ["O", "4e", 0.1472, 0.1658, 0.4706], ["O", "4e", 0.2681, 0.7271, 0.4394], ["O", "4e", 0.3548, 0.0389, 0.2463]], "relaxed_in": "r²SCAN", "before_relaxation": {"source": "a calculated one from the Alexandria database", "space_group": "P2_1/c", "cell": {"a": 5.531, "b": 6.122, "c": 9.31, "beta": 125.9}, "sites": [["Bi", "4e", 0.2393, 0.0684, 0.7481], ["Cu", "2a", 0, 0, 0], ["Ru", "2d", 0.5, 0, 0.5], ["O", "4e", 0.1467, 0.1588, 0.4592], ["O", "4e", 0.2849, 0.712, 0.4427], ["O", "4e", 0.3614, 0.044, 0.2473]]}}, "notes_on_the_results": {"notes": ["DFT reaches this structure both by itself and after a learned potential has taken the relaxation's first steps. No distortion of lower symmetry was looked for, except any that an order of spins or orbitals brings, so the crystal may be unstable against one.", "In a separate calculation of its elastic constants at 0 K, a strain lowered the structure's energy, so it came out mechanically unstable. These values are for it undistorted.", "Through its 8 O, Bi shares faces with 1 Cu and 1 Ru, edges with 4 Bi, 2 Cu and 2 Ru, and corners with 6 Bi, 1 Cu and 1 Ru. Through its 6 O, Cu shares faces with 2 Bi, edges with 4 Bi, and corners with 2 Bi and 6 Ru. Through its 6 O, Ru shares faces with 2 Bi, edges with 4 Bi, and corners with 2 Bi and 6 Cu.", "The formation energy is relative to rhombohedral Bi, fcc Cu, hcp Ru and O₂ molecules.", "The band gap is indirect, from a point near k = (0.39, 0.09, 0.06) to a point near k = (0.1, 0, 0.09). The least direct gap lies at a point near k = (0.3, 0.06, −0.03). Here k is in the reciprocal axes of the conventional cell.", "With spin–orbit coupling any gap is at most 0.04 eV.", "Without a U, the gap in r²SCAN of a compound with moments on an open d shell can be several times too narrow."]}, "run_times": {"relaxation_and_ground_state": ["The learned potential PET-MAD, first guess at the structure, which DFT may not use (20 atoms): 16 s on 4 vCPUs (AMD EPYC).", "r²SCAN single point, 2 runs (20 atoms, 36 k-points, spin-polarised): 19 to 20 s each on 4 vCPUs (AMD EPYC).", "r²SCAN single point, 27 runs: from 8 s (20 atoms, 120 k-points, light settings) to 42 s (40 atoms, 54 k-points, spin-polarised, light settings) on 16 vCPUs (AMD EPYC), summing to 12 min.", "r²SCAN relaxation, 4 runs (20 atoms, spin-polarised): from 17 s (60 k-points, 5 steps) to 74 s (144 k-points, 9 steps) on 16 vCPUs (AMD EPYC), summing to 3.1 min.", "r²SCAN single point with band energies, 4 runs (20 atoms, spin-polarised): from 16 s (48 k-points, bands at 23 k-points) to 50 s (144 k-points, bands at 262 k-points) on 16 vCPUs (AMD EPYC), summing to 2.3 min.", "r²SCAN+SOC single point with band energies (20 atoms, 48 k-points, bands at 23 k-points): 39 s on 16 vCPUs (AMD EPYC).", "Together these used 4.9 vCPU-hours."]}}